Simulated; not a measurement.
{"formula": "Cu2Ti5S10", "space_group": "P-1", "property": "relaxed structure and formation energy", "method": {"name": "r²SCAN", "program": "dft", "known_error": "On compounds other than oxides and halides in our tests, it missed measured formation enthalpies by 0.06 eV per atom and volumes by 1.6% on average. Its competing phases and elements may have used any of our builds. Put on one zero, their energies agreed within 0.13 meV per atom in nine of ten, but about one magnetic run in fifty ended in another state."}, "notes": ["A learned potential took the relaxation's first steps, and DFT finished it. No distortion of lower symmetry was looked for, except any that an order of spins or orbitals brings, so the crystal may be unstable against one.", "The hull is built from a list of measured and predicted phases of these elements, in the same method. Most of those were relaxed by a learned potential and then loosely by DFT, which in a few left the potential's cell as it was.", "In our tests the cohesive energies of 22 transition metals missed by 0.4 eV per atom on average, and a compound carries its elements' errors in proportion.", "The states at the Fermi level are averaged over about 0.1 eV.", "A label such as Ti1 counts that element's sites, in the structure's order.", "The formation energy is relative to fcc Cu, ω-Ti (lower in r²SCAN than its usual form) and orthorhombic S₈.", "Our list of phases has no other structure of this formula, so none was compared.", "The relaxed crystal is itself among the listed phases, one from the Materials Project."], "structure": {"cell": {"a": 5.901, "b": 6.774, "c": 8.305, "alpha": 107.12, "beta": 110.33, "gamma": 90.51}, "sites": [["Cu", "2i", 0.1113, 0.7144, 0.2165], ["Ti", "1a", 0, 0, 0], ["Ti", "2i", 0.2007, 0.3977, 0.4039], ["Ti", "2i", 0.3973, 0.7995, 0.8015], ["S", "2i", 0.0199, 0.9474, 0.7009], ["S", "2i", 0.18, 0.4521, 0.699], ["S", "2i", 0.2207, 0.3499, 0.1021], ["S", "2i", 0.3818, 0.8544, 0.0996], ["S", "2i", 0.4203, 0.7481, 0.5049]], "relaxed_in": "r²SCAN", "before_relaxation": {"source": "a calculated one from the Materials Project", "space_group": "P-1", "cell": {"a": 5.89, "b": 6.813, "c": 8.33, "alpha": 107.63, "beta": 110.62, "gamma": 90.2}, "sites": [["Cu", "2i", 0.105, 0.7077, 0.2088], ["Ti", "1a", 0, 0, 0], ["Ti", "2i", 0.2007, 0.3989, 0.4033], ["Ti", "2i", 0.3964, 0.8004, 0.8005], ["S", "2i", 0.017, 0.9479, 0.6997], ["S", "2i", 0.1825, 0.4524, 0.7], ["S", "2i", 0.2204, 0.3493, 0.1016], ["S", "2i", 0.3831, 0.8536, 0.0994], ["S", "2i", 0.4185, 0.7481, 0.5033]]}}, "values": {"formation_energy_eV_per_atom": -1.34, "energy_above_hull_meV_per_atom": 45, "cohesive_energy_eV_per_atom": 4.91, "band_gap_eV": 0.0, "states_at_fermi_level_per_eV_per_atom": 0.45, "unenhanced_sommerfeld_coefficient_mJ_per_K2_per_mol_of_atoms": 1.07, "density_g_per_cm3": 3.86, "volume_Å3_per_atom": 17.37, "magnetic_order": "none", "dimensions_of_bonding": 3, "is_polar": false, "nearest_neighbours_Å": {"Cu–S": 2.4, "Ti–S": 2.42}, "neighbours": {"Cu": "6 S at 2.40 to 2.60 Å and 2 Ti at 2.94 and 2.95 Å [CuS₆ octahedron, angles 86 to 97°]", "Ti1": "6 S (2 at 2.44 and 4 at 2.45 Å) and 2 Cu at 2.94 Å [TiS₆ octahedron]", "Ti2": "6 S (3 at 2.42, 2 at 2.46 and 1 at 2.48 Å) and 1 Cu at 2.95 Å [TiS₆ octahedron]", "Ti3": "6 S (3 at 2.43, 2 at 2.44 and 1 at 2.45 Å) [TiS₆ octahedron]", "S1, S2, S4 and S5": "1 Cu at 2.40 to 2.45 Å and 3 Ti at 2.42 to 2.46 Å", "S3": "3 Ti (2 at 2.45 and 1 at 2.48 Å) and 2 Cu at 2.55 and 2.60 Å"}, "shortest_distances_of_other_pairs_Å": {"Ti–Ti": 3.38, "Cu–Cu": 3.69}, "lowest_mixture_of_other_formulas": [{"formula": "CuTi2S4", "space_group": "Fd-3m", "share_of_atoms": 0.618, "formation_energy_eV_per_atom": -1.359, "structure_is_from": "the Materials Project"}, {"formula": "CuTi4S8", "space_group": "F-43m", "share_of_atoms": 0.382, "formation_energy_eV_per_atom": -1.427, "structure_is_by_analogy": true}], "energy_above_that_mixture_meV_per_atom": 45}, "notes_on_the_results": {"notes": ["Through its 6 S, Cu shares faces with 2 Ti, an edge with 1 Cu, and corners with 12 Ti. Through its 6 S, Ti1 shares faces with 2 Cu, edges with 6 Ti, and corners with 2 Cu. Through its 6 S, Ti2 shares a face with 1 Cu, edges with 6 Ti, and corners with 4 Cu. Through its 6 S, Ti3 shares edges with 6 Ti, and corners with 7 Cu.", "No lower state came from starting with parallel or opposed spins."]}, "run_times": {"relaxation_and_ground_state": ["The learned potential PET-MAD, first guess at the structure, which DFT may not use (17 atoms): 13 s on 4 vCPUs (AMD EPYC).", "r²SCAN single point, 11 runs (17 atoms): from 10 s (120 k-points, light settings) to 29 s (330 k-points) on 16 vCPUs (AMD EPYC), summing to 3.5 min.", "r²SCAN relaxation (17 atoms, 144 k-points, 5 steps): 29 s on 16 vCPUs (AMD EPYC).", "r²SCAN single point with band energies (17 atoms, 180 k-points, bands at 388 k-points): 34 s on 16 vCPUs (AMD EPYC).", "Together these used 73 vCPU-minutes."]}}